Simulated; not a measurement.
{"material": "amorphous SiO₂/largely crystalline HfO₂ with an oxide layer of 50% Be and 50% La, at 3.6×10¹⁴ cations/cm²", "family": "thinner and thicker dipole layers between amorphous silica and largely crystalline hafnia", "design": {"dopant": "La", "codopant": "Be", "share": 50, "cations": 4}, "added_cations_1e14_per_cm2": {"Be": 1.81, "La": 1.81}, "method": "Learned potentials made this structure. NEP89 quenched the two films, and PET-MAD relaxed them, and then, with every mass set to 25 u, melted the middle of the stack at 5000 K, held it at 3200 K for 4.5 ps, cooled it to 1400 K in 9 ps and then to 100 K, and relaxed it. r²SCAN at 500 eV (PAW, Γ point, dipole correction) then relaxed it for up to 12 steps, towards 0.12 eV/Å. Atoms tagged 0 stayed where the potentials put them, and those tagged 2 moved as one body. The undoped stacks' and crystalline oxides' values were calculated beforehand in the DFT code, with the same PAW files. A threshold shift is the vacuum step of a blank, which is the same stack with a layer of HfO₂, less this stack's. The blank's layer has as many cations as this one. What HSE06 adds to the blank is taken from a blank with eight. No cell was tested for whether bonds still join the silica to the hafnia.", "check_against_measurements": "At this dose the method failed its check. With La, Al and Y, mean shifts from the blank were 0.165 V off, where predicting no shift gives 0.166, though the three came out in the measured order. From the stack with no layer, which wasn't the check's zero, they were 0.05 V off. The measured values were interpolated or scaled from other doses, and the other elements and quantities are unchecked at this one. No measured shift was compared for Be. Measured with La alone, in other stacks: −55 mV for each 10¹⁴/cm² (Suarez-Segovia et al., IEEE Electron Device Letters), and −0.35 V from a cap of unknown dose (Sato et al., VLSI Symposium 2008).", "limits": "There is no silicon channel, gate metal or fixed charge, and the layer was put at the interface by hand. The potentials have no explicit long-range electrostatics. PET-MAD's energies favour large dipoles more than r²SCAN's do, so it probably exaggerates differences between layers. The slab's free faces can set its gap. The melt's height is fixed by an assumed volume for each oxide, which the added thickness mostly repeats.", "note": "This is one small glass. Its step scatters from glass to glass by 0.6 to 1.2 V, depending on the layer, so only the mean of many is a prediction. A state's shares are as the DFT code divides it among the atoms, and another division would give other shares.", "zero_of_the_shifts": "The blank only adds HfO₂ to HfO₂, which should shift nothing, yet its vacuum step lies 0.21 ± 0.05 V from that of the stack with no layer, for an unknown cause. So the zero of these shifts is unsure by about that much, and those from the blank were mostly more negative than the measured ones.", "threshold_shift_of_all_cells_V": {"mean": -0.301, "standard_error": 0.077, "cells": 127, "mean_from_the_stack_with_no_layer": -0.089}, "r2SCAN": {"vacuum_step_hafnia_less_silica_eV": 0.952, "slab_gap_eV": 2.259, "highest_filled_state_shares": {"O": 0.95, "Si": 0.0, "Hf": 0.04, "Be": 0.0, "La": 0.0}, "lowest_empty_state_shares": {"O": 0.53, "Si": 0.47, "Hf": 0.0, "Be": 0.0, "La": 0.0}, "threshold_shift_V": -2.548, "largest_force_left_eV_per_angstrom": 0.091, "dopants": {"Be": {"effective_coordination_number": 3.42, "oxygen_bond_angstrom": 1.61, "share_of_its_oxygens_on_Si": 0.43, "share_of_its_oxygens_on_Hf": 0.71}, "La": {"effective_coordination_number": 5.34, "oxygen_bond_angstrom": 2.401, "share_of_its_oxygens_on_Si": 0.3, "share_of_its_oxygens_on_Hf": 0.9}}, "Si_O_Si_bridges": 42, "oxygens_on_one_Si": 11, "O_O_bonds": 0}, "structure_from_the_learned_potentials": {"cell_angstrom": [10.5, 10.5, 28.0], "elements": "O O Si O O O O O O Si Si O Si Si Si O O O Si O O O Si O O O Si Si O O Si O O O Si O Si O O Si O O O O O Si O Si O Si Si O O Si Si Si O O O O O Si O O O O Si Si O O O O Hf O O Hf Hf O O Hf O O O Hf O O O O O O O O O Hf O O O Hf Hf O O Hf O Hf O O Hf O Hf O Hf O O O Hf O Hf Hf O O O O O Hf Hf O Hf Hf Hf Hf O O O O O O Hf O O O O Hf O O O O O O Be La O Be La", "tags": "011110111000001011111011111000010110111000100010011000110110111011010101211221211111222112112222112221111222212121111222221121121111112211222222111111111", "positions_angstrom": [[4.499, 5.243, 8.283], [1.945, 2.931, 10.074], [5.276, 3.844, 13.738], [6.84, 3.852, 14.217], [1.756, 7.96, 11.469], [5.368, 9.921, 8.113], [5.381, 2.952, 12.319], [8.831, 0.463, 10.813], [6.749, 9.037, 10.745], [0.792, 3.009, 8.934], [7.914, 2.068, 6.659], [8.447, 5.785, 8.792], [2.76, 0.124, 5.919], [0.438, 2.083, 6.149], [9.284, 6.338, 9.984], [2.792, 8.955, 5.505], [8.97, 6.922, 14.064], [8.496, 9.027, 12.621], [8.191, 7.428, 12.814], [0.254, 6.758, 9.682], [2.544, 10.247, 12.267], [0.823, 3.657, 5.764], [3.005, 9.03, 11.365], [5.917, 1.302, 10.092], [8.727, 6.605, 11.397], [7.757, 2.81, 11.208], [2.505, 3.859, 11.316], [3.788, 9.513, 8.306], [1.086, 4.467, 8.215], [6.609, 2.054, 5.654], [2.963, 7.455, 6.336], [5.488, 6.695, 10.213], [4.731, 3.863, 6.029], [4.347, 3.024, 14.791], [4.25, 5.717, 9.773], [4.02, 1.155, 5.5], [1.608, 6.595, 10.642], [2.019, 1.193, 14.32], [4.355, 8.268, 11.995], [8.201, 5.135, 7.335], [9.337, 1.757, 5.906], [6.716, 5.608, 6.766], [5.639, 2.002, 18.561], [8.079, 3.522, 7.363], [2.84, 0.066, 7.538], [6.01, 0.874, 8.528], [3.918, 4.505, 10.765], [5.057, 2.26, 6.186], [9.622, 5.495, 6.565], [9.209, 2.079, 11.066], [6.378, 1.993, 11.526], [3.342, 8.028, 7.813], [1.396, 0.926, 5.459], [5.08, 5.308, 6.754], [2.252, 10.133, 13.889], [7.685, 3.595, 15.581], [7.493, 1.018, 7.85], [10.1, 2.263, 12.38], [2.41, 6.866, 14.693], [1.676, 6.366, 6.353], [2.879, 6.561, 9.705], [5.791, 7.834, 11.324], [9.893, 2.84, 9.771], [4.261, 6.503, 5.956], [3.426, 9.517, 9.892], [6.952, 2.362, 16.386], [0.707, 5.04, 6.702], [7.727, 10.074, 11.636], [0.707, 1.94, 7.731], [1.448, 5.211, 11.458], [5.08, 1.998, 7.799], [6.768, 0.638, 12.392], [9.086, 4.657, 21.002], [5.608, 10.015, 18.882], [9.468, 0.736, 14.96], [3.834, 2.07, 22.108], [7.334, 2.071, 22.11], [3.808, 9.841, 17.003], [5.583, 6.02, 22.483], [2.114, 8.507, 16.229], [2.085, 10.495, 18.999], [7.172, 4.794, 16.647], [8.876, 7.183, 18.022], [4.403, 7.24, 14.447], [0.33, 8.794, 20.726], [9.087, 3.215, 22.532], [3.834, 8.793, 20.723], [2.588, 3.209, 12.722], [1.576, 3.463, 15.111], [3.838, 6.071, 20.524], [4.785, 5.4, 13.672], [0.438, 5.014, 16.871], [7.328, 8.792, 20.725], [9.078, 9.906, 21.01], [7.332, 6.073, 20.524], [9.079, 0.771, 22.482], [3.816, 4.855, 16.869], [0.274, 6.44, 18.214], [5.582, 9.909, 21.013], [7.338, 3.543, 20.716], [2.083, 3.212, 22.526], [0.208, 0.648, 18.409], [3.483, 2.32, 17.337], [0.041, 2.119, 14.326], [9.186, 4.693, 18.86], [0.334, 6.074, 20.523], [5.586, 4.659, 21.001], [5.582, 0.774, 22.489], [0.331, 7.316, 22.113], [9.032, 10.11, 18.913], [3.832, 7.317, 22.112], [3.488, 9.252, 14.507], [9.078, 8.461, 22.537], [5.547, 4.737, 18.814], [5.295, 3.4, 17.194], [4.003, 7.4, 16.49], [7.418, 5.925, 18.36], [0.332, 2.07, 22.106], [2.082, 6.017, 22.479], [3.836, 3.541, 20.714], [2.082, 0.771, 22.479], [0.33, 0.822, 20.523], [5.82, 7.236, 18.259], [7.362, 0.868, 18.292], [7.328, 7.317, 22.114], [9.246, 3.551, 15.158], [2.05, 3.768, 17.107], [2.082, 9.904, 21.008], [5.583, 8.81, 16.997], [3.821, 6.266, 18.304], [2.105, 7.461, 18.178], [7.236, 10.01, 16.818], [0.749, 2.608, 18.07], [6.08, 8.064, 15.199], [3.84, 0.822, 20.525], [2.082, 8.46, 22.535], [3.906, 0.694, 18.449], [0.344, 7.436, 16.321], [7.329, 0.823, 20.526], [0.334, 3.542, 20.712], [5.579, 8.464, 22.541], [2.086, 4.656, 21.001], [9.082, 6.019, 22.481], [5.585, 3.217, 22.527], [6.596, 7.209, 12.586], [0.682, 9.973, 16.903], [8.962, 2.047, 18.237], [1.014, 9.251, 14.421], [2.822, 2.714, 14.225], [9.239, 9.134, 15.704], [2.158, 4.952, 18.864], [9.804, 3.308, 18.335], [0.504, 5.736, 14.657]]}, "structure_after_r2SCAN": {"cell_angstrom": [10.5, 10.5, 28.0], "elements": "O O Si O O O O O O Si Si O Si Si Si O O O Si O O O Si O O O Si Si O O Si O O O Si O Si O O Si O O O O O Si O Si O Si Si O O Si Si Si O O O O O Si O O O O Si Si O O O O Hf O O Hf Hf O O Hf O O O Hf O O O O O O O O O Hf O O O Hf Hf O O Hf O Hf O O Hf O Hf O Hf O O O Hf O Hf Hf O O O O O Hf Hf O Hf Hf Hf Hf O O O O O O Hf O O O O Hf O O O O O O Be La O Be La", "tags": "011110111000001011111011111000010110111000100010011000110110111011010101211221211111222112112222112221111222212121111222221121121111112211222222111111111", "positions_angstrom": [[4.499, 5.243, 8.283], [1.968, 2.89, 10.028], [5.34, 3.839, 13.65], [6.915, 4.014, 14.079], [1.788, 7.925, 11.467], [5.368, 9.921, 8.113], [5.441, 2.915, 12.25], [8.852, 0.384, 10.704], [6.795, 8.97, 10.7], [0.792, 3.009, 8.934], [7.914, 2.068, 6.659], [8.447, 5.785, 8.792], [2.76, 0.124, 5.919], [0.438, 2.083, 6.149], [9.305, 6.31, 9.99], [2.792, 8.955, 5.505], [9.086, 6.895, 14.055], [8.562, 8.973, 12.567], [8.255, 7.381, 12.83], [0.278, 6.734, 9.677], [2.65, 10.18, 12.292], [0.823, 3.657, 5.764], [3.054, 8.978, 11.356], [5.92, 1.266, 10.082], [8.786, 6.542, 11.418], [7.811, 2.736, 11.168], [2.516, 3.802, 11.289], [3.788, 9.513, 8.306], [1.086, 4.467, 8.215], [6.609, 2.054, 5.654], [2.963, 7.455, 6.336], [5.558, 6.608, 10.204], [4.731, 3.863, 6.029], [4.436, 2.954, 14.657], [4.281, 5.678, 9.792], [4.02, 1.155, 5.5], [1.635, 6.564, 10.637], [2.169, 1.079, 14.327], [4.409, 8.196, 11.914], [8.201, 5.135, 7.335], [9.337, 1.757, 5.906], [6.716, 5.608, 6.766], [5.985, 1.716, 18.472], [8.079, 3.522, 7.363], [2.84, 0.066, 7.538], [6.01, 0.874, 8.528], [3.928, 4.444, 10.738], [5.057, 2.26, 6.186], [9.622, 5.495, 6.565], [9.248, 1.988, 11.022], [6.435, 1.934, 11.508], [3.342, 8.028, 7.813], [1.396, 0.926, 5.459], [5.08, 5.308, 6.754], [2.376, 10.014, 13.918], [7.817, 3.638, 15.389], [7.493, 1.018, 7.85], [10.169, 2.08, 12.312], [2.553, 6.75, 14.764], [1.676, 6.366, 6.353], [2.928, 6.549, 9.724], [5.857, 7.762, 11.303], [9.9, 2.824, 9.75], [4.261, 6.503, 5.956], [3.415, 9.513, 9.878], [7.073, 2.367, 16.074], [0.707, 5.04, 6.702], [7.782, 10.003, 11.578], [0.707, 1.94, 7.731], [1.464, 5.157, 11.413], [5.08, 1.998, 7.799], [6.844, 0.576, 12.35], [9.39, 4.366, 21.009], [5.879, 9.733, 18.896], [9.726, 0.72, 15.054], [4.138, 1.779, 22.114], [7.638, 1.78, 22.116], [4.098, 9.647, 16.987], [5.887, 5.728, 22.489], [2.322, 8.298, 16.288], [2.382, 10.249, 18.994], [7.494, 4.763, 16.572], [9.158, 6.966, 18.198], [4.536, 7.149, 14.441], [0.634, 8.502, 20.733], [9.391, 2.924, 22.538], [4.138, 8.502, 20.73], [2.556, 3.111, 12.676], [1.732, 3.343, 15.104], [4.142, 5.78, 20.531], [4.776, 5.356, 13.496], [0.71, 4.844, 16.905], [7.632, 8.5, 20.731], [9.383, 9.614, 21.016], [7.636, 5.782, 20.531], [9.384, 0.48, 22.489], [4.099, 4.645, 16.865], [0.531, 6.211, 18.301], [5.886, 9.618, 21.019], [7.643, 3.251, 20.723], [2.387, 2.921, 22.532], [0.522, 0.445, 18.418], [3.751, 2.114, 17.367], [0.212, 2.061, 14.263], [9.459, 4.42, 18.855], [0.639, 5.782, 20.529], [5.891, 4.368, 21.008], [5.887, 0.483, 22.495], [0.635, 7.025, 22.119], [9.373, 9.847, 18.907], [4.137, 7.026, 22.119], [3.625, 9.12, 14.494], [9.382, 8.17, 22.543], [5.868, 4.466, 18.812], [5.572, 3.171, 17.19], [4.235, 7.206, 16.492], [7.693, 5.702, 18.382], [0.637, 1.778, 22.113], [2.386, 5.726, 22.485], [4.141, 3.25, 20.721], [2.386, 0.479, 22.486], [0.634, 0.531, 20.53], [6.075, 6.982, 18.239], [7.675, 0.518, 18.396], [7.633, 7.026, 22.12], [9.377, 3.56, 14.911], [2.313, 3.564, 17.089], [2.386, 9.613, 21.014], [5.835, 8.582, 16.993], [4.094, 6.028, 18.312], [2.37, 7.224, 18.192], [7.493, 9.785, 16.826], [0.97, 2.402, 18.018], [6.244, 7.927, 15.14], [4.144, 0.531, 20.532], [2.386, 8.169, 22.542], [4.201, 0.465, 18.448], [0.514, 7.29, 16.399], [7.634, 0.532, 20.532], [0.639, 3.251, 20.719], [5.884, 8.172, 22.548], [2.39, 4.365, 21.008], [9.387, 5.728, 22.487], [5.889, 2.926, 22.534], [6.659, 7.167, 12.575], [0.982, 9.818, 16.883], [9.158, 1.802, 18.165], [1.138, 9.103, 14.39], [2.934, 2.614, 14.17], [9.496, 9.048, 15.68], [2.458, 4.691, 18.863], [10.013, 3.054, 18.277], [0.607, 5.633, 14.735]]}, "run_times": ["melt and quench of 2 cells with the learned potential PET-MAD, 64 runs (153 atoms): 1,815 to 4,744 s each on 4 vCPUs (AMD EPYC, Intel Xeon).", "r²SCAN relaxation, 127 runs (153 atoms): 96 to 649 s each on 16 vCPUs (AMD EPYC, Intel Xeon).", "HSE06 single point, 4 runs (153 atoms): 370 to 755 s each on 16 vCPUs (AMD EPYC, Intel Xeon)."]}